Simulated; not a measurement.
{"formula": "NaInBr3", "space_group": "R3", "property": "effective masses", "method": {"name": "r²SCAN+rVV10 without spin–orbit coupling or phonons, as the bare bands' conductivity masses, averaged over each edge's carriers at 300 K", "program": "The DFT code and BoltzTraP2 26.3.1", "known_error": "In our tests against HSE06 with spin–orbit coupling, r²SCAN's mean masses were 8% off for the electrons of 12 semiconductors and 13% off for the holes of nine, which were mostly too light."}, "notes": ["A carrier's mass is the harmonic mean over directions.", "The distance to the next band is the least at one k-point, among the states within 0.1 eV of the edge.", "Coordinates of k are in the reciprocal axes of the conventional cell.", "The remaining notes are on the crystal's structure and ground state.", "The gap of a halide in r²SCAN+rVV10 is typically 25 to 35% too narrow, by our tests."], "structure": {"cell": {"a": 7.314, "c": 20.211}, "sites": [["Na", "3a", 0, 0, 0], ["Na", "3a", 0, 0, 0.4821], ["In", "3a", 0, 0, 0.1885], ["In", "3a", 0, 0, 0.6721], ["Br", "9b", 0.0032, 0.3086, 0.7447], ["Br", "9b", 0.035, 0.7271, 0.5887]], "relaxed_in": "r²SCAN+rVV10", "starting_structure": "a calculated one from the Alexandria database"}, "values": {"electron_mass_mₑ": 1.4, "electron_masses_by_direction_mₑ": {"in the ab plane": 1.4, "along c": 1.4}, "electron_density_of_states_mass_mₑ": 3.2, "effective_density_of_conduction_states_at_300_K_per_cm3": 1.4e+20, "conduction_bottom_at": "zone-boundary point k = (0.5, 0, 0.5)", "distance_to_the_next_conduction_band_eV": 1.97, "hole_mass_mₑ": 2.6, "hole_masses_by_direction_mₑ": {"in the ab plane": 3.6, "along c": 1.6}, "hole_density_of_states_mass_mₑ": 7.5, "effective_density_of_valence_states_at_300_K_per_cm3": 5.1e+20, "valence_top_at": "near k = (0.33, −0.3, 1.33)", "distance_to_the_next_valence_band_eV": 1.39}, "ground_state": {"method": "r²SCAN+rVV10", "program": "dft", "energy_above_hull_meV_per_atom": 40, "magnetic_order": "none"}, "notes_on_the_results": {"notes": ["The remaining notes are on the crystal's structure and ground state.", "Another structure of this formula, one built by analogy with a form of KInBr₃, in space group P-3, lies 18 meV per atom below the crystal."]}, "run_times": {"this_property": ["r²SCAN+rVV10 single point with band energies, 2 runs (10 atoms, 50 k-points): 15 s (bands at 1 k-point) and 27 s (bands at 36 k-points) on 4 vCPUs (Intel Xeon).", "r²SCAN+rVV10 single point with band energies, 4 runs (10 atoms, 50 k-points): from 21 s (bands at 260 k-points) to 28 s (bands at 320 k-points) on 16 vCPUs (Intel Xeon), summing to 99 s.", "BoltzTraP2, band interpolation and Boltzmann transport (10 atoms, 2 bands, 528 irreducible k-points): 2 s on 4 vCPUs (AMD EPYC).", "Together these used 29 vCPU-minutes."]}}